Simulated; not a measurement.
{"formula": "La5Bi2Sb2", "space_group": "Cmce", "property": "magnetic ground state among collinear orders", "method": {"name": "r²SCAN+rVV10", "program": "dft", "known_error": "On metals with no moment on V to Ni or in an f shell in our tests, it told rightly whether a magnet has a net moment or is an antiferromagnet in 4 of 7, gave moments to 7 of 18 that have no magnetic order, and made weak magnets' moments several times too large. Its competing phases and elements may have used any of our builds. Put on one zero, their energies agreed within 0.13 meV per atom in nine of ten, but about one magnetic run in fifty ended in another state."}, "notes": ["The moments are spins alone, and a site's is that within a sphere whose radius is about 0.4 of its atom's shortest bond.", "A label such as La1 counts that element's sites, in the structure's order.", "The values with spin–orbit coupling rest on a further run, with no atom moved and the spins started along c. All the others leave it out.", "The polarisation is averaged over about 0.1 eV."], "caution": "Some of these results are doubtful; see the notes after them.", "structure": {"cell": {"a": 16.38, "b": 8.602, "c": 8.637}, "sites": [["La", "4a", 0, 0, 0], ["La", "16g", 0.1337, 0.1615, 0.34], ["Bi", "8d", 0.2019, 0, 0], ["Sb", "8f", 0, 0.1421, 0.6421]], "relaxed_in": "r²SCAN+rVV10", "starting_structure": "a calculated one from the Alexandria database"}, "values": {"magnetic_order": "ferromagnetic", "kind_of_order_is_decided_in_this_method": false, "net_moment_μB_per_formula_unit": 1.99, "magnetisation_T": 0.076, "site_moments_μB": {"La1": 0.27, "La2": 0.16}, "spin_polarisation_at_fermi_level_percent": 2, "with_spin_orbit": {"sizes_of_spin_moments_μB": {"La": {"from": 0.13, "to": 0.24}}, "net_spin_moment_μB_per_formula_unit": 1.69}, "without_it_on_the_same_k_points": {"sizes_of_spin_moments_μB": {"La": {"from": 0.12, "to": 0.22}}, "net_spin_moment_μB_per_formula_unit": 1.5}, "list_of_orders": [{"order": "parallel spins", "energy_meV_per_magnetic_atom": 0}, {"order": "no moments", "energy_meV_per_magnetic_atom": 1.3}]}, "ground_state": {"method": "r²SCAN+rVV10", "program": "dft", "energy_above_hull_meV_per_atom": 41}, "notes_on_the_results": {"notes": ["By their coarse meshes of k-points, the list's energies can be several meV off.", "The magnetic order is undecided, since the lowest states are too close to rank with confidence. One of them has no moments, and the values are for another. DFT often gives a metal weak moments that the real one lacks, so this one's may not be real.", "This is the lowest state found from seven collinear starts. The list's distances and energies, per La, are from rougher runs with fewer k-points, on the structure relaxed from parallel spins. With the two compared states relaxed and with the full k-points, the best other state lies 1.3 meV per La higher.", "It isn't a half-metal: the minority spin has a gap of 0.28 eV, but the Fermi level lies 0.27 eV above it."]}}